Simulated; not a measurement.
{"formula": "CdCl2", "space_group": "R-3m", "property": "relaxed structure and ground state", "method": {"name": "r²SCAN", "program": "ABINIT 10.8.3", "in_general": "The crystal is relaxed with density functional theory in ABINIT, a plane-wave PAW code, using r²SCAN, a meta-GGA functional, with spin. DFT starts from a learned potential's guess (PET-MAD or PET-OMat) where that lies near the starting structure, and from the starting structure too where the guess goes far. A few collinear magnetic orders are tried wherever a moment survives, and the relaxation keeps the starting symmetry unless such an order lowers it. All this is at 0 K, for perfectly ordered crystals, without zero-point energy, spin–orbit coupling, a Hubbard U or long-range dispersion forces. ABINIT's PAW files are the JTH set, which was made with PBE."}, "structure": {"cell": {"a": 3.864, "c": 18.392}, "sites": [["Cd", "3a", 0, 0, 0], ["Cl", "6c", 0, 0, 0.2556]], "relaxed_in": "r²SCAN", "starting_structure": "a measured one from the Crystallography Open Database", "before_relaxation": {"space_group": "R-3m", "cell": {"a": 3.853, "c": 17.458}, "sites": [["Cd", "3a", 0, 0, 0], ["Cl", "6c", 0, 0, 0.25]]}}, "values": {"volume_Å3_per_atom": 26.42, "density_g_per_cm3": 3.84, "formation_energy_eV_per_atom": -1.373, "band_gap_eV": 4.22, "least_direct_gap_eV": 4.32, "magnetic_order": "none"}, "measured": ["Measured at an unlisted temperature: a = 3.853 Å and c = 17.458 Å (Zeitschrift für Kristallographie 74, 546, 1930; COD 1011332). Cells that old were often given in kX units, and so may be 0.2% too short. The relaxed volume is 6.0% larger. In the measured cell, the relaxed fractional coordinates put every atom within 0.10 Å of its measured place."], "notes_on_the_results": {"notes": ["Relaxed CdCl₂: space group R-3m, 3 atoms in the primitive cell, 26.42 Å³ per atom, 3.84 g/cm³", "Neighbours: Cd has 6 Cl at 2.65 Å [CdCl₆ octahedron, angles 86 to 94°]. Cl has 3 Cd at 2.65 Å. The shortest Cd–Cd distance is 3.86 Å.", "The strongest bonds, judged by their lengths, form layers, and the shortest contact between those is Cl–Cl at 3.96 Å.", "Formation energy: −1.373 eV per atom, from hcp Cd (space group P6_3/mmc) and Cl₂ molecules.", "Magnetism: no moments survive from a start with parallel spins.", "Band gap (r²SCAN): 4.22 eV, indirect, from the zone-boundary point k = (0, 0.5, 1) to Γ. The least direct gap is 4.32 eV, at Γ. Here k is in the reciprocal axes of the conventional cell."]}, "run_times": {"this_calculation": ["ABINIT, r²SCAN single point (3 atoms, 64 k-points, spin-polarised, light settings): 68 s on 16 vCPUs (AMD EPYC).", "The learned potential PET-OMat, finite-difference Hessian to precondition DFT's relaxation, 2 runs (3 atoms): 8 to 11 s each on 4 vCPUs.", "ABINIT, r²SCAN relaxation, 2 runs (3 atoms): 2.9 min (64 k-points, 4 steps) and 3.3 min (256 k-points, 3 steps) on 16 vCPUs (AMD EPYC).", "ABINIT, r²SCAN single point with band energies (3 atoms, 108 k-points, bands at 122 k-points): 68 s on 16 vCPUs (AMD EPYC).", "Together these used 2.3 vCPU-hours."]}}